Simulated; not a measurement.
{"formula": "Hf2VRh", "space_group": "P4/mmm", "property": "magnetic moments under pressure", "method": {"name": "r²SCAN, from cells of slightly less and more volume with the shape and atoms relaxed, at 0 K", "program": "dft", "known_error": "In our tests of r²SCAN on three strongly magnetic metals, the net moment's fall with pressure was within 12% of the measured one in two of them, but three times too small in YFe₂, and in 29 crystals whose d ln m/d ln V was 1 or more, another meta-GGA found no magnetic order in half, and typically differed by a factor of two in the rest."}, "notes": ["The values leave out spin–orbit coupling.", "The remaining notes are on the crystal's structure and ground state.", "r²SCAN can give a metal moments that are too large, or that the real one lacks, and can choose the wrong order."], "structure": {"cell": {"a": 3.306, "c": 6.497}, "sites": [["Hf", "2g", 0, 0, 0.2558], ["V", "1c", 0.5, 0.5, 0], ["Rh", "1d", 0.5, 0.5, 0.5]], "relaxed_in": "r²SCAN", "starting_structure": "a calculated one from the Alexandria database"}, "values": {"log_moment_slope_with_log_volume": 1.54, "hydrostatic_bulk_modulus_GPa": 144}, "ground_state": {"method": "r²SCAN", "program": "dft", "energy_above_hull_meV_per_atom": 0, "magnetic_order": "antiferromagnetic"}, "notes_on_the_results": {"notes": ["With 2% less and more volume (steps of 0.02 in ln V), and the shape and atoms relaxed, in the same magnetic order, the pressure changes by +3.01 and −2.77 GPa, which is a bulk modulus of 144 GPa. Each 1% of volume changes a by 0.36% and c by 0.27%.", "The integral of the spin density's size, which is 0.74 μB per atom, changes by −3.13% when squeezed and by +3.04% when stretched, so d ln m/d ln V is 1.54."]}, "run_times": {"this_property": ["r²SCAN relaxation in a fixed cell, 7 runs (8 atoms, 640 k-points, spin-polarised): from 13 s to 40 s (both of those: 1 step) on 16 vCPUs, summing to 2.8 min."]}}